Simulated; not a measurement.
{"formula": "In3AsS2", "space_group": "Immm", "property": "optical response and colour of a metal", "method": {"name": "r²SCAN", "program": "dft", "known_error": "In our tests on 21 metals, its reflectance near 633 nm missed the measured one by 4 percentage points in the median, but by 19 to 28 in copper, TiN and AuAl₂, and in an earlier test by 38 in VN."}, "notes": ["The spectrum is that of independent particles, without local fields or spin–orbit coupling. The free electrons' damping isn't calculated, but taken as 0.1 eV. The transitions between bands are smeared by 0.1 eV, and their lifetimes, which would smooth peaks and dips, are left out.", "A reflectance is a flat surface's at normal incidence, and the colour is that of its mirror reflection in daylight. They and ε are means over polarisations. The film is free-standing and has that mean ε, and the sunlight is AM1.5G. The sphere is far smaller than the wavelength, and a value for a range is a mean over photon energy. The dip is the lowest clear local minimum from 390 to 750 nm, and its place is only rough.", "The lowest plasmon is taken as the first energy at which ε₁ rises through zero with an ε₂ under 2, or under 5 if that zero is sharp. The strongest peak of energy loss can lie far higher."], "values": {"unscreened_plasma_energy_of_free_electrons_eV": 5.18, "least_unscreened_plasma_energy_over_polarisations_eV": 4.34, "polarisation_of_plasmon_and_onset": "along b", "lowest_plasmon_eV": 2.0, "interband_onset_eV": null, "width_of_clear_window_above_plasmon_eV": 0.0, "reflectance_percent": {"450 nm": 36, "550 nm": 24, "633 nm": 28, "650 nm": 35}, "permittivity_at_633_nm": {"ε1": 0.15, "ε2": 4.2}, "dip_in_reflectance": {"wavelength_nm": 590, "reflectance_percent": 21}, "interband_ε2": {"0.5 eV": 27, "0.75 eV": 23, "1 eV": 26, "1.25 eV": 13, "1.5 eV": 8.0, "2 eV": 3.8, "3 eV": 12, "5 eV": 8.0}, "colour_CIELAB": {"L*": 57, "a*": 7, "b*": -16, "C*": 17}, "sunlight_absorbed_by_an_opaque_piece_percent": 46, "daylight_through_a_10_nm_film_percent": 62, "width_of_hyperbolic_range_eV": 0.0, "absorption_of_a_small_sphere_in_water_um2_per_um3": {"400 to 700 nm": 16, "700 to 1350 nm": 11}, "mean_interband_ε2_from_800_to_2500_nm": 19}, "structure": {"cell": {"a": 3.971, "b": 5.615, "c": 12.091}, "sites": [["In", "2a", 0, 0, 0], ["In", "4i", 0, 0, 0.3354], ["As", "2d", 0.5, 0, 0.5], ["S", "4j", 0.5, 0, 0.1785]], "relaxed_in": "r²SCAN", "starting_structure": "a calculated one from the Alexandria database"}, "ground_state": {"method": "r²SCAN", "program": "dft", "energy_above_hull_meV_per_atom": 109, "magnetic_order": "none"}, "notes_on_the_results": {"notes": ["The free electrons' plasma energy is 5.18 eV (4.6 along a, 6.3 along b and 4.3 along c). The plasmon is given for light polarised along b, where the crystal conducts best. With the transitions between bands, the lowest plasmon lies at 2.00 eV, where that polarisation's ε₁ rises through zero and ε₂, with the free electrons' part, is 2.8. With such a loss a zero counts only if its width is under a fifth of its energy, and this one's width is 0.33 eV. By axis, the lowest plasmons are: none under 8 eV (a zero at 1.95 eV is too damped) along a, 2.00 eV along b and 1.91 eV along c.", "Up to 8 eV, the mean ε₂ of the transitions between bands has local peaks of 26 at 0.9 eV and 18 at 3.4 eV. For light polarised along b, the ε₂ of the transitions between bands is already over 1 at 0.3 eV, the lowest energy that is looked at, so no onset is given. It is over 1 at the plasmon, so no clear window, in which it would stay under 1, opens there.", "At 633 nm, by axis, ε is 0.18 + 6.5i along a, −0.74 + 2.9i along b and 1.0 + 3.1i along c. Depending on the polarisation, it reflects 35% along a, 31% along b and 19% along c, a contrast of 16 points.", "Between 0.5 and 5 eV, a small sphere of it in water absorbs with its most prominent peak at 1.83 eV, where its cross-section for each volume is 42 μm² per μm³ and ε is −3.1 + 3.3i for the polarisation that absorbs most. By 5 eV that cross-section has risen further, to 65. The sphere's plasmon needs ε₁ near −3.5 and a small ε₂.", "From 3.45 eV to 4.04 eV, ε₁ is negative for one polarisation and positive for another, and that is the widest of several such stretches. But to count as hyperbolic it has to be larger in size than ε₂ in both, and no such range is 0.05 eV wide. Within that stretch it comes nearest at 3.62 eV, where ε is 3.7 + 15i along a, 1.3 + 16i along b and −4.7 + 19i along c."]}, "run_times": {"this_property": ["r²SCAN single point with independent-particle optics (6 atoms, 480 k-points, 39 empty bands): 18 min on 4 vCPUs (AMD EPYC)."]}}